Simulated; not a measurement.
{"formula": "Ge(SO3)2", "space_group": "P2_1/c", "property": "point defect", "of": {"defect": "Sb on Ge's site"}, "method": {"name": "HSE06 supercell at one k-point, with the atoms held where r²SCAN left them after a search in PBEsol, and corrected for its size", "program": "VASP 6.6.1, with our DFT code for the band gap and the permittivities, and pydefect 0.10.1 for the correction"}, "notes": ["Charges from +1 to −1 were calculated, in a supercell of 72 atoms whose images lie 9.8 Å apart. There, at one mean-value k-point, away from Γ, VASP relaxed twelve defect structures with PBEsol, and then, with r²SCAN, the best at each charge that the defect held. A relaxation stops, often at its first step in the second functional, once it is predicted to gain under 4 meV more in the first or 8 meV in the second, and that gain is counted. One that runs out of steps may have up to 50 meV left. The size correction (after Kumagai and Oba) uses a static permittivity of 6.0 to 8.7 by axis.", "Only the nearest neighbours are listed, so longer bonds may be left out.", "The remaining notes are on the crystal's structure and ground state.", "The gap in r²SCAN is typically 20 to 30% too narrow, by our tests."], "caution": "Some of these results are doubtful; see the notes after them.", "structure": {"cell": {"a": 4.907, "b": 6.643, "c": 8.67, "beta": 123.88}, "sites": [["Ge", "2a", 0, 0, 0], ["S", "4e", 0.32, 0.1866, 0.8086], ["O", "4e", 0.206, 0.0934, 0.2457], ["O", "4e", 0.2771, 0.1717, 0.9733], ["O", "4e", 0.3035, 0.7152, 0.5857]], "relaxed_in": "r²SCAN", "starting_structure": "a guess, made by putting other elements into another crystal's structure, and relaxing or resizing it with learned potentials"}, "values": {"host_band_gap_eV": 5.07, "stable_charges": [1, -1], "transition_levels": [{"charges": "+1/-1", "above_valence_band_eV": 3.11, "below_conduction_band_eV": 1.95}]}, "ground_state": {"method": "r²SCAN", "program": "our DFT code", "energy_above_hull_meV_per_atom": 32, "magnetic_order": "none"}, "notes_on_the_results": {"notes": ["VASP then ran HSE06 on three of the defect's structures and on the perfect cell, with the atoms held. Those are the states that were stable in r²SCAN or might become so, and the hybrid hasn't tested any other charge. The valence-band top is the perfect cell's highest level, moved by r²SCAN's step from its k-point to the true top, and the gap of 5.1 eV is HSE06's by our DFT code.", "As the Fermi level rises through the gap, the defect's charge goes from +1 to −1. (+1/−1) lies 3.11 eV above the valence-band top and 1.95 eV below the conduction-band bottom. It takes more than one electron at once (negative U), and there the charge 0 lies 0.30 eV higher.", "Counting from the valence-band top, the study from r²SCAN's energies, in the same gap, has (+1/−1) at 3.12 eV.", "At a charge of +1, it has 6 O at 1.97 Å, where Ge had 6 O at 1.89 Å. At a charge of −1, it has 5 O at 2.10 to 2.27 Å, where Ge had 6 O at 1.89 Å (of which 1 O is now 2.57 Å away), and one O atom has moved 1.0 Å away from the defect's site.", "HSE06 often makes so wide a gap too narrow, by a few tenths of an eV or, in the widest, by over 2 eV, so levels may lie further from one edge or both than is given, and one just inside the true gap may be missed."], "on_the_method": {"known_error": "Twenty donors' levels were 0.13 eV from measured ones on average, but the eight deeper than 0.1 eV were 0.3 off and the worst 1.2."}}, "run_times": {"this_property": ["Our DFT code, r²SCAN single point (18 atoms, 48 k-points): 13 s on 4 vCPUs (Intel Xeon).", "Our DFT code, HSE06 single point with band energies (18 atoms, 24 k-points, bands at 1 k-point): 39 s on 16 vCPUs (AMD EPYC).", "Our DFT code, r²SCAN single point with band energies (18 atoms, 72 k-points, bands at 4 k-points): 13 s on 4 vCPUs (AMD EPYC).", "Our DFT code, r²SCAN DFPT Γ-point phonons, permittivity and Born charges with their ground state (18 atoms, 48 k-points, further k-points of its own for the field's response): 35 s on 16 vCPUs (AMD EPYC).", "pydefect, finite-size charge corrections, 13 runs: 2 to 4 s each on 4 vCPUs (AMD EPYC), summing to 30 s.", "Its runs, timed or not, include those on the perfect crystal, and the semilocal search for the defect's structures."]}}